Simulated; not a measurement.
{"defect": "a vacancy of O", "place": "2.0 Å into the amorphous HfO₂ from interface 3, the second interface of SiO₂ with HfO₂", "stack": "HfO₂/SiO₂ on Si(001) (model 2)", "series": ["the O vacancy in a stack of HfO₂/SiO₂ on Si(001) (model 2), by its depth at interface 3, the second interface of SiO₂ with HfO₂"], "model": "The clean cell has 289 atoms and is 10.9 × 10.9 Å in the plane. It repeats 16 Å of Si, 6 Å of amorphous SiO₂, 11 Å of amorphous HfO₂ and 6 Å of amorphous SiO₂, with no vacuum. The cell is a periodic stack of 16 Å of Si(001), at its own r²SCAN lattice in the plane, and 11 Å of amorphous HfO₂, of about 9.3 g/cm³, with 6 Å of amorphous SiO₂ between them on each side. The channel's two faces have 24 Si–O and 4 Si–H bonds, and 2 Si–Si between their own atoms. The film has just enough oxygen to close every shell. The learned potentials NEP89 and PET-MAD melted the film and cooled it over about 160 ps, with restraints that kept the faces' chosen bonds, the layers and a small dipole, and kept it from crystallising. It was chosen from several such quenches for a clean gap and a weak field in the channel, in r²SCAN. r²SCAN made and undid 48 defects in it, to let it settle, and relaxed its atoms and its period. A real interface has many local structures, and this is only one model. The disorder of so small a cell leaves a built-in field of about 0.6 V/nm in the film, in HSE06, which shifts its levels with depth.", "method": "Plane-wave PAW DFT in our DFT code, with waves that fade out about a cutoff of 510 eV and end at 561, the one k-point (¼, ¼, ¼) and 0.01 eV of Gaussian smearing. The meta-GGA r²SCAN and the screened hybrid HSE06 each relaxed all the atoms, at a fixed lattice. The learned potential PET-MAD, which knows no charge, relaxed 36 starts near this site and proposed 4 forms. Rough neutral single points, and then the relaxed states' orbitals, suggested which charges could be stable with the Fermi level between about -1.6 and 2.7 eV on HSE06's scale below. No charge past ±4 was tried, nor past ±2 in a cell that differs from the clean one only by an O atom or an added H. r²SCAN relaxed the likeliest forms, and some that were built by rule, with the charge +2, +1 or 0. In each charge that it held, it also relaxed any new form among the lowest two that another learned potential found from those forms and 32 or more distortions. That search had two rounds, whose starts and forms are counted together, repeats included. The second had more and other distortions, and handed up to twice as many forms to r²SCAN. HSE06 relaxed the lowest of them and further starts, with the charge +2, +1 or 0. Each charge's lowest state was then solved again, in every functional, with a free spin and a search for lower electronic states. A charge counts only if it stays at the defect. Its periodic images are removed by this study's own solution of Komsa and Pasquarello's model, with a Gaussian charge and a fitted dipole between layers of calculated permittivity, lined up at the far atoms. As a check, HSE06 relaxed each state again in a cell of twice the area, without that search. A layer's band edges are calculated apart, in the same functional on a k-mesh, and lined up by the potential at its inner atoms. They are the bulk material's, and lack a thin layer's confinement, though a monolayer's are those of the lone sheet. A crystal's have r²SCAN's shift from spin–orbit coupling, which nothing else has, and a glass's lie in the tails of its bands. No energy has vibrations or temperature.", "known_errors": "Against 10 measured levels of dangling bonds at Si and SiC under SiO₂, HSE06 was 0.58 eV off on average (28% of the gap). That failed our check, as it did no better between like cases than predicting no change. On Si its +1/0 levels were on average 0.31 eV too low (28%), and its 0/−1 levels 0.13 eV too high (12%). On SiC those of a C adatom over a second-layer C, which may not be the measured centre, were 2.01 eV too high (62%). Against 46 measured levels of main-group defects in bulk crystals, placed in the middle of such stacks' channels, HSE06 gave a value for 43, and was 0.13 eV off on average (7% of the gap). That missed our marks, but beat predicting no change between like cases. Against 24 measured levels of transition metals placed likewise, HSE06 was 0.18 eV off on average (13% of the gap). That passed our check. Against 9 measured levels in insulators, which are less surely assigned, HSE06 gave a value for 7, and was 0.54 eV off on average (8% of the insulator's calculated gap), mostly too low. That missed our marks, but beat predicting no change between like cases. Against 36 measured valence offsets at insulators, HSE06 was 0.73 eV off on average (36% of their size), mostly too low. That missed our marks, but beat predicting no change between like cases. HSE06's isotropic hyperfine couplings were a median of 22% from 9 measured ones. That missed our marks, but beat predicting no change between like cases. This stack's HSE06 barrier for holes from Si into amorphous SiO₂, as a mean over its interfaces, is 0.63 eV (14%) under the median of 4 laboratories' measurements. This stack's HSE06 barrier for holes from amorphous HfO₂ into amorphous SiO₂, as a mean over its interfaces, is 0.32 eV (32%) under the median of 2 laboratories' measurements. This stack's HSE06 barrier for electrons from the valence edge of Si into amorphous SiO₂, as a mean over its interfaces, is 0.60 eV (14%) under the median of 2 laboratories' measurements. A 4×4 k-mesh moved r²SCAN's formation energies of seven defects by up to 0.03 eV (about 1%) in a stack on Si that is 12 Å wide, and a Si vacancy's by 0.18 eV (about 5%) in one of 11 Å. The search for forms had one round unless the method says two, and it can miss a lower one, above all in a glass. After one round, a harder search put some charge over 0.1 eV lower in r²SCAN in 18 of 70 random defects, by 0.55 eV on average (19% of those formation energies) and up to 1.3. After two, a third round did so in 8 of 50 others, by 0.47 eV on average (23% of those formation energies) and up to 1.0. A state with fewer than two unpaired electrons had our DFT code's light search for lower electronic states, and its standard one lowered none of 180 such states. In 139 defects, VASP's r²SCAN levels on the same structures differed by 0.02 eV on average (0.8% of the first layer's HSE06 gap).", "notes": ["In HSE06's charge +2 every held start rebonded, so that the defect left the site at which it was made, or spread into the glass. A level to a charge that stayed includes that rearrangement, which needn't be undone when the carrier returns.", "In r²SCAN charge +1 lies 1.48 eV lower, by its relaxation alone, once the defect has moved to a site nearby, which isn't counted here.", "No vacancy was annealed. An ionic glass can close up around an ionised one, so charge +2 may reach lower forms, which would raise its levels. In two bulk cells of amorphous IGZO, anneals gained 0.5 to 0.9 eV, though much of that may have been the glass's own ageing.", "The defect may have further levels in its own layer's wider gap, since a charge whose orbital lies in the bands of Si can't be kept on it here.", "A level within about 1 eV of an edge of amorphous HfO₂ may be that of a carrier which the glass traps by itself, beside the defect.", "At a level outside the gap of Si, one of the two charges would in time give its carrier to those bands. It stays at the defect here, since this thin cell's gap is wider or its own atoms hold it."], "conventions": "Edges, levels and orbitals count from each functional's own valence edge of Si, where that layer comes nearest to the defect. A formation energy has the Fermi level there, and exchanges atoms with O₂ molecules. Atoms keep their numbers in the clean stack. The near atoms' places count from the defect's centre, with z across the layers. Each is at its periodic image nearest that, so a bond may cross the cell's edge. An IAO charge is an atom's charge in our DFT code's intrinsic atomic orbitals. A distortion includes any shift of whole layers against each other, which so small a cell can exaggerate.", "the_site_in_the_clean_stack_in_HSE06": {"atoms": [{"atom": "O139", "bonds_angstrom": ["Hf 2.019", "Hf 2.108", "Hf 2.139"], "bond_angles_degrees": [100.0, 106.3, 149.8], "iao_charge": -0.75}], "distances_between_its_neighbours_angstrom": [3.25, 3.33, 3.98]}, "band_edges_eV": {"HSE06": {"Si": {"valence": 0.0, "conduction": 1.13}, "amorphous HfO₂": {"valence": -2.89, "conduction": 2.66}, "amorphous SiO₂": {"valence": -3.58, "conduction": 3.89}}, "HISS": {"Si": {"valence": 0.0, "conduction": 1.41}, "amorphous HfO₂": {"valence": -3.29, "conduction": 3.07}, "amorphous SiO₂": {"valence": -4.09, "conduction": 4.45}}, "TASK": {"Si": {"valence": 0.0, "conduction": 1.0}, "amorphous HfO₂": {"valence": -2.65, "conduction": 2.67}, "amorphous SiO₂": {"valence": -3.35, "conduction": 5.15}}, "r²SCAN": {"Si": {"valence": 0.0, "conduction": 0.76}, "amorphous HfO₂": {"valence": -2.4, "conduction": 2.04}, "amorphous SiO₂": {"valence": -3.01, "conduction": 3.35}}, "G₀W₀ from HSE06, in the bulk crystal, on HSE06's scale, with no like correction to the defect's levels": {"known_error": "G₀W₀'s edges aren't shown to be better than the hybrids'. It has no vertex terms or vibrations, its gap of Si is 1.41 eV, or 26% over the 1.12 measured at room temperature, and a start from r²SCAN made seven crystals' gaps 6 to 15% narrower.", "Si": {"valence": -0.55, "conduction": 0.86}}}, "lowest held charges as the Fermi level rises through the gap of Si": {"HSE06": ["+2"], "HISS": ["+2"], "TASK": ["+2"], "r²SCAN": ["+2"]}, "charge_transition_levels": [{"charges": "+2/+1", "eV": {"HSE06": 2.97, "HISS": 3.18, "TASK": 2.92, "r²SCAN": 2.66}, "against Si": {"over the conduction edge": ["HSE06", "HISS", "TASK", "r²SCAN"]}, "in_HSE06": {"both_charges_can_be_the_lowest": false, "mass_weighted_distortion_angstrom_root_u": 23.2, "note": "The two charges differ in their bonds, so the distortion and any relaxation energy include that rebonding, which may have a barrier.", "from the edges of Si, eV": {"over_valence": 2.97, "under_conduction": -1.84}, "from the edges of amorphous HfO₂, eV": {"over_valence": 5.86, "under_conduction": -0.31}, "from the edges of amorphous SiO₂, eV": {"over_valence": 6.55, "under_conduction": 0.92}, "eV in a cell of twice the area": 2.87}}, {"charges": "+2/0", "eV": {"HSE06": 1.83, "HISS": 2.03, "TASK": 1.74, "r²SCAN": 1.56}, "against Si": {"over the conduction edge": ["HSE06", "HISS", "TASK", "r²SCAN"]}, "in_HSE06": {"both_charges_can_be_the_lowest": true, "mass_weighted_distortion_angstrom_root_u": 24.7, "note": "The two charges differ in their bonds, so the distortion and any relaxation energy include that rebonding, which may have a barrier.", "from the edges of Si, eV": {"over_valence": 1.83, "under_conduction": -0.71}, "from the edges of amorphous HfO₂, eV": {"over_valence": 4.72, "under_conduction": 0.83}, "from the edges of amorphous SiO₂, eV": {"over_valence": 5.42, "under_conduction": 2.05}, "eV in a cell of twice the area": 1.8}}, {"charges": "+1/0", "eV": {"HSE06": 0.7, "HISS": 0.89, "TASK": 0.56, "r²SCAN": 0.46}, "against Si": {"in the gap": ["HSE06", "HISS", "TASK", "r²SCAN"]}, "in_HSE06": {"both_charges_can_be_the_lowest": false, "mass_weighted_distortion_angstrom_root_u": 6.8, "from the edges of Si, eV": {"over_valence": 0.7, "under_conduction": 0.43}, "from the edges of amorphous HfO₂, eV": {"over_valence": 3.59, "under_conduction": 1.97}, "from the edges of amorphous SiO₂, eV": {"over_valence": 4.28, "under_conduction": 3.19}, "eV in a cell of twice the area": 0.72}}], "charge_states": [{"charge": "+2", "formation_energy_eV": {"HSE06": 2.84, "HISS": 2.84, "r²SCAN": 3.61}, "in_HSE06": {"net_spin_moment_mu_B": 0, "atoms": [{"atom": "Hf183", "bonds_angstrom": {"O195": 1.984, "O193": 1.992, "O121": 1.996, "O262": 2.186, "O272": 2.363, "O207": 2.48}, "iao_charge": 1.65, "iao_charge_in_the_clean_stack": 1.64}, {"atom": "Hf284", "bonds_angstrom": {"O202": 1.993, "O140": 2.115, "O191": 2.158, "O206": 2.163, "O121": 2.164, "O163": 2.231, "O185": 2.371}, "iao_charge": 1.57, "iao_charge_in_the_clean_stack": 1.56}, {"atom": "Hf172", "bonds_angstrom": {"O212": 2.027, "O200": 2.057, "O207": 2.057, "O121": 2.07, "O140": 2.096, "O149": 2.161}, "iao_charge": 1.52, "iao_charge_in_the_clean_stack": 1.53}, {"atom": "O121", "bonds_angstrom": {"Hf183": 1.996, "Hf172": 2.07, "Hf284": 2.164}, "bond_angles_degrees": [98.9, 108.4, 149.6], "iao_charge": -0.74, "iao_charge_in_the_clean_stack": -0.72}, {"atom": "Hf132", "bonds_angstrom": {"O226": 2.016, "O224": 2.116, "O200": 2.167, "O193": 2.19, "O126": 2.193, "O207": 2.194, "O177": 2.204}, "iao_charge": 1.57, "iao_charge_in_the_clean_stack": 1.56}, {"atom": "Hf213", "bonds_angstrom": {"O282": 1.965, "O263": 2.003, "O177": 2.061, "O262": 2.126, "O207": 2.216, "O244": 2.255}, "iao_charge": 1.65, "iao_charge_in_the_clean_stack": 1.57}, {"atom": "Hf148", "bonds_angstrom": {"O128": 1.947, "O230": 1.966, "O175": 2.048, "O143": 2.145, "O251": 2.247, "O219": 2.333}, "iao_charge": 1.59, "iao_charge_in_the_clean_stack": 1.58}, {"atom": "O278", "bonds_angstrom": {"Hf231": 1.905, "Hf190": 2.1}, "bond_angles_degrees": [109.2], "iao_charge": -0.73, "iao_charge_in_the_clean_stack": -0.74}], "distances_across_the_defect_angstrom": {"Hf284–Hf172": 3.22, "Hf183–Hf172": 3.3, "Hf183–Hf284": 4.01}, "new_bonds_angstrom": {"O121–Hf284": 2.16, "Hf132–O207": 2.19, "O173–Hf231": 2.54, "Hf183–O207": 2.48, "Hf213–O244": 2.26}, "broken_bonds_angstrom": {"O121–Hf132": 4.03, "O121–Hf213": 4.5, "Hf148–O278": 2.84, "Hf150–O207": 4.42, "Hf158–O207": 4.43, "O207–Hf267": 4.12}, "largest_move_of_a_host_atom_angstrom": {"within 5 Å": 2.4, "beyond": 0.96}, "localised_orbitals": [{"eV": 2.17, "spin": "both", "filling": 0.0, "share_on_the_near_atoms": 0.46, "largest_shares": {"Hf284": 0.21, "Hf228": 0.1, "Hf172": 0.06, "Hf197": 0.06}}], "included_correction_for_periodic_images_eV": -0.5, "near_atoms_angstrom": {"O121": [-0.04, 0.03, 0.08], "Hf172": [0.01, -1.32, -1.48], "Hf183": [-1.52, -0.5, 1.32], "Hf284": [1.23, 1.56, -0.75], "O140": [0.91, 0.32, -2.43], "O207": [-1.28, -2.38, -0.28], "O191": [2.71, 0.0, -0.52], "O202": [-0.24, 2.82, -0.28], "O200": [-1.81, -0.63, -2.15], "O163": [2.02, 1.59, 1.33], "O195": [-2.1, 1.38, 1.6], "O236": [1.78, -1.54, 2.04], "O212": [1.71, -2.41, -1.29], "O193": [-3.21, -0.53, 0.28], "Hf198": [3.26, -0.29, 1.55], "O262": [-1.83, -2.4, 2.36], "Hf194": [-1.38, 3.4, 1.35], "O272": [-1.29, -0.47, 3.67], "Hf132": [-3.2, -2.06, -1.29], "O282": [0.34, -3.73, 1.47], "O149": [0.44, -2.24, -3.39], "O185": [0.94, 3.02, -2.6], "O206": [2.99, 2.82, -0.87], "Hf213": [-1.55, -4.09, 1.1], "O177": [-3.33, -3.74, 0.12], "O126": [-4.03, -1.08, -3.07], "O263": [-1.01, 5.13, 0.14], "O224": [-2.85, -3.38, -2.91], "O226": [-5.16, -2.49, -1.08], "O244": [-2.04, 5.12, 2.53], "O251": [-3.13, -0.96, -5.61], "O219": [-4.7, 1.12, -4.89], "O143": [5.27, -1.49, -5.5], "O175": [4.25, 0.66, -6.53], "O230": [-3.08, 0.68, -7.55], "Hf148": [-4.76, -0.09, -6.89], "Hf190": [-2.78, 1.99, -9.06], "O278": [-4.72, 2.34, -8.35], "O128": [-4.96, -0.96, -8.61], "Hf231": [5.29, 3.57, -9.51]}}, "change of HSE06's formation energy in a cell of twice the area, eV": 0.08}, {"charge": "+1", "formation_energy_eV": {"HSE06": 5.81, "HISS": 6.01, "r²SCAN": 6.27}, "in_HSE06": {"net_spin_moment_mu_B": 1, "atoms": [{"atom": "Hf183", "bonds_angstrom": {"O195": 1.987, "O193": 2.007, "O121": 2.038, "O262": 2.165, "O272": 2.26}, "iao_charge": 1.42, "iao_charge_in_the_clean_stack": 1.64}, {"atom": "Hf284", "bonds_angstrom": {"O202": 1.965, "O140": 2.108, "O206": 2.116, "O191": 2.172, "O185": 2.202, "O163": 2.276}, "iao_charge": 1.47, "iao_charge_in_the_clean_stack": 1.56}, {"atom": "Hf172", "bonds_angstrom": {"O212": 2.022, "O121": 2.026, "O200": 2.071, "O149": 2.09, "O140": 2.109, "O207": 2.234}, "iao_charge": 1.42, "iao_charge_in_the_clean_stack": 1.53}], "distances_across_the_defect_angstrom": {"Hf284–Hf172": 3.54, "Hf183–Hf172": 3.67, "Hf183–Hf284": 4.33}, "largest_move_of_a_host_atom_angstrom": {"within 5 Å": 0.36, "beyond": 0.18}, "hirshfeld_spins": {"Hf183": 0.38, "Hf284": 0.2, "Hf172": 0.16}, "hyperfine_couplings_MHz": [{"atom": "Hf183", "isotope": "Hf-177", "isotropic": 323.9, "principal_values": [315.2, 320.1, 336.3]}, {"atom": "Hf284", "isotope": "Hf-177", "isotropic": 58.3, "principal_values": [51.6, 52.8, 70.3]}, {"atom": "Hf172", "isotope": "Hf-177", "isotropic": 26.5, "principal_values": [21.9, 25.0, 32.7]}, {"atom": "O121", "isotope": "O-17", "isotropic": -15.1, "principal_values": [-25.1, -10.2, -9.9]}], "localised_orbitals": [{"eV": -0.44, "spin": "up", "filling": 1.0, "share_on_the_near_atoms": 0.92, "largest_shares": {"Hf183": 0.32, "Hf284": 0.14, "Hf172": 0.1, "O121": 0.1}}, {"eV": 1.39, "spin": "down", "filling": 0.0, "share_on_the_near_atoms": 0.85, "largest_shares": {"Hf183": 0.24, "Hf284": 0.15, "Hf172": 0.14, "O121": 0.07}}, {"eV": 2.12, "spin": "up", "filling": 0.0, "share_on_the_near_atoms": 0.68, "largest_shares": {"Hf183": 0.23, "Hf172": 0.13, "Hf284": 0.12, "Hf197": 0.08}}, {"eV": 2.38, "spin": "down", "filling": 0.0, "share_on_the_near_atoms": 0.38, "largest_shares": {"Hf284": 0.2, "Hf228": 0.1, "O206": 0.05, "O288": 0.04}}], "included_correction_for_periodic_images_eV": -0.14, "near_atoms_angstrom": {"O121": [-1.32, -1.78, -0.17], "Hf183": [-1.71, -0.51, 1.38], "Hf284": [1.28, 1.64, -0.9], "Hf172": [-0.1, -1.51, -1.76], "O140": [0.86, 0.25, -2.43], "O191": [2.73, 0.05, -0.59], "O202": [-0.23, 2.78, -0.37], "O163": [1.98, 1.58, 1.26], "O200": [-1.81, -0.45, -2.22], "O195": [-2.11, 1.42, 1.64], "O236": [1.77, -1.54, 2.03], "O212": [1.76, -2.27, -1.51], "O193": [-3.4, -0.37, 0.31], "Hf198": [3.22, -0.28, 1.48], "O262": [-1.79, -2.51, 2.19], "Hf194": [-1.35, 3.38, 1.41], "O272": [-1.37, -0.59, 3.61], "O207": [-0.51, -3.7, -1.57], "O185": [0.96, 3.0, -2.6], "O206": [3.0, 2.86, -0.88], "O149": [0.39, -2.25, -3.66]}}, "change of HSE06's formation energy in a cell of twice the area, eV": -0.02}, {"charge": "0", "formation_energy_eV": {"HSE06": 6.51, "HISS": 6.9, "r²SCAN": 6.73}, "in_HSE06": {"net_spin_moment_mu_B": 0, "atoms": [{"atom": "Hf183", "bonds_angstrom": {"O195": 1.99, "O193": 2.037, "O121": 2.063, "O262": 2.193, "O272": 2.361}, "iao_charge": 1.3, "iao_charge_in_the_clean_stack": 1.64}, {"atom": "Hf284", "bonds_angstrom": {"O202": 1.971, "O140": 2.087, "O191": 2.182, "O206": 2.272, "O163": 2.275, "O185": 2.307}, "iao_charge": 1.36, "iao_charge_in_the_clean_stack": 1.56}, {"atom": "Hf172", "bonds_angstrom": {"O121": 2.002, "O212": 2.035, "O200": 2.057, "O140": 2.107, "O149": 2.179, "O207": 2.384}, "iao_charge": 1.29, "iao_charge_in_the_clean_stack": 1.53}], "distances_across_the_defect_angstrom": {"Hf284–Hf172": 3.3, "Hf183–Hf172": 3.44, "Hf183–Hf284": 3.93}, "largest_move_of_a_host_atom_angstrom": {"within 5 Å": 0.25, "beyond": 0.12}, "localised_orbitals": [{"eV": -0.05, "spin": "both", "filling": 1.0, "share_on_the_near_atoms": 0.92, "largest_shares": {"Hf183": 0.29, "Hf284": 0.21, "Hf172": 0.17, "O121": 0.06}}], "included_correction_for_periodic_images_eV": 0.0, "near_atoms_angstrom": {"Hf183": [-1.57, -0.45, 1.24], "Hf284": [1.16, 1.48, -0.82], "Hf172": [-0.08, -1.45, -1.69], "O121": [-1.41, -1.86, -0.25], "O140": [0.92, 0.23, -2.47], "O191": [2.74, -0.01, -0.55], "O202": [-0.24, 2.78, -0.33], "O163": [1.97, 1.51, 1.31], "O200": [-1.79, -0.49, -2.29], "O195": [-2.11, 1.42, 1.67], "O236": [1.82, -1.61, 2.11], "O212": [1.75, -2.33, -1.48], "O193": [-3.33, -0.32, 0.22], "Hf198": [3.23, -0.33, 1.5], "O262": [-1.77, -2.45, 2.11], "O272": [-1.32, -0.57, 3.59], "Hf194": [-1.36, 3.36, 1.42], "O185": [0.9, 2.94, -2.58], "O207": [-0.55, -3.79, -1.62], "O206": [2.99, 2.83, -0.82], "O149": [0.43, -2.27, -3.65]}}, "change of HSE06's formation energy in a cell of twice the area, eV": 0.01}], "to_add_to_HSE06's_formation_energies_eV": {"with O from amorphous HfO₂ that is in equilibrium with the element Hf": -5.2, "with O from amorphous SiO₂ that is in equilibrium with the element Si": -4.29}, "agreement_of_the_functionals": {"formation_energies_of_one_sign": "3 of 3"}, "run_times": ["r²SCAN relaxation in our DFT code (289 atoms): 183 s on 16 vCPUs (AMD EPYC).", "search of the defect's forms with the learned potential PET-MAD, 2 runs (288 atoms): 609 to 691 s each on 16 vCPUs (AMD EPYC).", "r²SCAN single point with a search for lower states in our DFT code (289 atoms): 187 s on 32 vCPUs (AMD EPYC).", "r²SCAN rough single points on the proposed forms in our DFT code (288 atoms): 151 s on 16 vCPUs (AMD EPYC 9755).", "r²SCAN relaxation in our DFT code, 7 runs (288 to 289 atoms): 14 to 38 s each on one H100.", "relaxations with a learned potential, and not DFT, 6 runs (288 atoms): 7 to 19 s each on one shared H100.", "r²SCAN single point with a search for lower states in our DFT code, 3 runs (288 atoms): 20 to 32 s each on one H100.", "HSE06 relaxation in our DFT code (289 atoms): 627 s on 32 vCPUs (AMD EPYC).", "HSE06 single point with a search for lower states in our DFT code (289 atoms): 73 s on one H200.", "HSE06 relaxation in our DFT code, 7 runs (288 to 577 atoms): 30 to 206 s each on one H100.", "HSE06 single point with a search for lower states in our DFT code, 6 runs (288 atoms): 70 to 217 s each on one H100.", "HISS single point with a search for lower states in our DFT code, 3 runs (288 atoms): 89 to 105 s each on one H100.", "HISS single point with a search for lower states in our DFT code (289 atoms): 122 s on one H200.", "TASK single point with a search for lower states in our DFT code, 3 runs (288 atoms): 21 to 36 s each on one H100.", "TASK single point with a search for lower states in our DFT code (289 atoms): 224 s on 32 vCPUs (AMD EPYC).", "HSE06 relaxation in our DFT code (578 atoms): 91 s on one H200."]}